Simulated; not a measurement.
{"formula": "Ba2InGaO5", "space_group": "Imma", "property": "surface energy and band edges", "of": {"face": "(0 1 0)", "terminations": ["half a plane of Ba, with O at 0.41 Å beneath it as cut", "half a plane of Ba, with O at 1.68 Å beneath it as cut"]}, "method": {"name": "r²SCAN on a slab", "program": "dft"}, "notes": ["The cut leaves half of one plane on each side, and a face that ends in a whole plane can have very different values.", "The cut breaks 24.7 Ba–O (2.63 to 3.02 Å) and 5.5 In–O (2.31 Å) bonds per nm², for the two new faces together.", "The slab's two sides differ, so its energy and stress are their means, and any pair of numbers is in the order of the terminations.", "The slab is bare and stoichiometric. A learned potential (PET-OMat) chose its cut.", "The remaining notes are on the crystal's structure and ground state.", "The gap of an oxide of Zn, Cd, In or tetravalent Sn in r²SCAN is often half the real one."], "caution": "Some of these results are doubtful; see the notes after them.", "values": {"mean_surface_energy_J_per_m2": null, "ionisation_energy_eV": null, "electron_affinity_eV": null}, "structure": {"cell": {"a": 5.939, "b": 15.535, "c": 6.136}, "sites": [["Ba", "8h", 0, 0.1191, 0.5057], ["In", "4a", 0, 0, 0], ["Ga", "4e", 0, 0.25, 0.0651], ["O", "4c", 0.25, 0.25, 0.25], ["O", "8g", 0.25, 0.0113, 0.25], ["O", "8h", 0, 0.1459, 0.9296]], "relaxed_in": "r²SCAN", "starting_structure": "a calculated one from the Materials Project", "slab": {"atoms": 54, "thickness_A": 23.3, "surface_cell": {"a": 5.94, "b": 6.14, "gamma": 90.0}}}, "ground_state": {"method": "r²SCAN", "program": "dft", "energy_above_hull_meV_per_atom": 0, "magnetic_order": "none"}, "notes_on_the_results": {"notes": ["As cut, the slab has an electric field inside, from a polar cut or from charge that passes between its sides, and it wasn't relaxed. Another termination of this face needn't have one. Such a field tilts a slab's levels, and makes its energy depend on its thickness. So its figures are unreliable, and none is given as a value.", "The remaining notes are on the crystal's structure and ground state.", "The crystal's relaxation began in space group Ima2 with 18 atoms in the primitive cell, and ended within 0.03 Å of the higher symmetry of space group Imma."], "on_the_method": {"known_error": "None applies, since it gives no value."}}, "run_times": {"this_property": ["The learned potential PET-OMat, first guess at the structure, which DFT may not use (18 atoms): 9 s on 4 vCPUs (Intel Xeon).", "The learned potential PET-OMat, screening and relaxations of candidate slabs, 4 runs (at most 128 atoms): from 2.1 min (1 face) to 7.7 min (13 faces) on 16 vCPUs (Intel Xeon), summing to 16 min.", "r²SCAN single point, 22 runs: from 16 s (36 atoms, 30 k-points) to 8.9 min (108 atoms, 27 k-points, cell with vacuum) on 16 vCPUs (AMD EPYC), summing to 42 min.", "r²SCAN single point, 3 runs (18 atoms): from 24 s (4×4×4 k-mesh) to 52 s (56 k-points) on 4 vCPUs, summing to 1.8 min.", "r²SCAN single point (180 atoms, 27 k-points, cell with vacuum): 11 min on 32 vCPUs (AMD EPYC).", "r²SCAN relaxation in a fixed cell, 7 runs (cell with vacuum): from 61 s (72 atoms, 4 k-points, 6 steps) to 18 min (180 atoms, 12 k-points, 8 steps) on 16 vCPUs (AMD EPYC), summing to 33 min.", "r²SCAN single point with band energies, 2 runs (108 atoms, 6 k-points, bands at 17 k-points, cell with vacuum): 4.0 min each on 16 vCPUs (AMD EPYC).", "r²SCAN single point with band energies (18 atoms, 32 k-points, bands at 1 k-point): 15 s on 4 vCPUs (AMD EPYC).", "HSE06 single point (18 atoms, 32 k-points): 16 s on 16 vCPUs (Intel Xeon 6975P-C).", "HSE06 single point (72 atoms, 4 k-points, cell with vacuum): 41 min on 32 vCPUs (AMD EPYC).", "HSE06 single point (72 atoms, 2 k-points, cell with vacuum): 23 min on 16 vCPUs (AMD EPYC).", "HSE06 single point (108 atoms, 4 k-points, cell with vacuum): 11 min on 16 vCPUs (AMD EPYC).", "Together these used 64 vCPU-hours.", "These runs were for 7 cuts of its faces together."]}}